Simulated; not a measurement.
{"material": "amorphous SiO₂/largely crystalline HfO₂ with an oxide layer of 50% B and 50% Mg", "family": "dipole layers between amorphous silica and largely crystalline hafnia", "design": {"dopant": "Mg", "codopant": "B", "share": 50}, "added_cations_1e14_per_cm2": {"B": 3.63, "Mg": 3.63}, "method": "Learned potentials made this structure. NEP89 quenched the two films, and PET-MAD relaxed them, and then, with every mass set to 25 u, melted the middle of the stack at 5000 K, held it at 3200 K for 4.5 ps, cooled it to 1400 K in 9 ps and then to 100 K, and relaxed it. r²SCAN at 500 eV (PAW, Γ point, dipole correction) then relaxed it for up to 12 steps, towards 0.12 eV/Å. Atoms tagged 0 stayed where the potentials put them, and those tagged 2 moved as one body. The undoped stacks' and crystalline oxides' values were calculated beforehand in the DFT code, with the same PAW files. A threshold shift is the vacuum step of a blank, which is the same stack with a layer of HfO₂, less this stack's.", "check_against_measurements": "This method missed its check: for six elements, differences between mean shifts were 0.32 V off, where 0.25 was allowed and predicting no change gives 0.44. That supports a large change's direction, and not its size. The other quantities are unchecked.", "limits": "There is no silicon channel, gate metal or fixed charge, and the layer was put at the interface by hand. The potentials have no explicit long-range electrostatics. PET-MAD's energies favour large dipoles more than r²SCAN's do, so it probably exaggerates differences between layers. The slab's free faces can set its gap. The melt's height is fixed by an assumed volume for each oxide, which the added thickness mostly repeats.", "note": "This is one small glass. Its step scatters from glass to glass by 0.6 to 1.2 V, depending on the layer, so only the mean of many is a prediction. A state's shares are as the DFT code divides it among the atoms, and another division would give other shares.", "zero_of_the_shifts": "The blank only adds HfO₂ to HfO₂, which should shift nothing, yet its vacuum step lies 0.26 ± 0.05 V from that of the stack with no layer, for an unknown cause. So the zero of these shifts is unsure by about that much, and those from the blank were mostly more negative than the measured ones. This layer's mean shift is negative from the blank and positive from the stack with no layer, so the calculation doesn't show which way it moves a threshold.", "threshold_shift_of_all_cells_V": {"mean": -0.23, "standard_error": 0.079, "cells": 127, "mean_from_the_stack_with_no_layer": 0.039}, "r2SCAN": {"vacuum_step_hafnia_less_silica_eV": -0.176, "slab_gap_eV": 4.375, "highest_filled_state_shares": {"Si": 0.0, "O": 0.96, "Hf": 0.04, "B": 0.0, "Mg": 0.0}, "lowest_empty_state_shares": {"Si": 0.28, "O": 0.69, "Hf": 0.02, "B": 0.01, "Mg": 0.01}, "threshold_shift_V": -1.091, "largest_force_left_eV_per_angstrom": 0.06, "dopants": {"B": {"effective_coordination_number": 2.95, "oxygen_bond_angstrom": 1.373, "share_of_its_oxygens_on_Si": 0.1, "share_of_its_oxygens_on_Hf": 0.6}, "Mg": {"effective_coordination_number": 4.57, "oxygen_bond_angstrom": 2.055, "share_of_its_oxygens_on_Si": 0.18, "share_of_its_oxygens_on_Hf": 0.88}}, "Si_O_Si_bridges": 46, "oxygens_on_one_Si": 4, "O_O_bonds": 0}, "structure_from_the_learned_potentials": {"cell_angstrom": [10.5, 10.5, 28.0], "elements": "Si O Si O O O O O O Si O O Si O O O Si O O O Si O O O Si O O O O O Si O Si Si Si Si Si Si O O O O O Si Si O O O Si O O Si O Si Si O O Si O Si O O O O Si O O O O O Si O O O O Hf O O O O Hf O O Hf O Hf Hf O O O O O Hf O Hf O Hf O Hf Hf Hf O Hf O Hf O Hf O Hf O O Hf O O Hf O Hf O O O O O O Hf Hf Hf Hf O O O O Hf O O O O O O O O O Hf O O B B O O B Mg O O Mg B O O Mg O O O Mg O", "tags": "110101100111101110000000111110101111000111001001001010011001101110010001122221121222121211112112111212122211222112112211121112211222222211112212111111111111111111", "positions_angstrom": [[9.129, 4.491, 12.909], [10.434, 1.629, 11.43], [9.562, 9.841, 6.364], [10.221, 7.7, 11.592], [8.583, 8.67, 5.756], [1.613, 3.72, 14.289], [2.195, 2.51, 11.991], [3.155, 3.699, 7.919], [9.185, 4.072, 5.659], [3.95, 5.692, 11.375], [3.968, 9.287, 10.142], [9.903, 10.015, 10.393], [7.961, 7.957, 9.461], [2.905, 9.26, 7.652], [4.184, 7.253, 11.789], [6.269, 2.913, 10.375], [2.628, 9.592, 9.281], [1.441, 1.63, 7.354], [7.373, 2.01, 5.838], [2.531, 6.176, 7.369], [7.741, 3.559, 6.29], [5.068, 5.57, 7.648], [2.299, 7.861, 5.428], [6.284, 1.317, 8.11], [1.401, 1.799, 10.742], [1.285, 2.97, 9.638], [9.544, 7.927, 9.086], [5.327, 4.901, 11.764], [7.936, 0.515, 11.928], [8.574, 0.166, 7.381], [7.124, 9.603, 11.77], [7.752, 3.458, 7.946], [4.165, 8.874, 11.707], [7.143, 2.396, 9.066], [6.449, 3.693, 11.851], [9.139, 0.85, 10.858], [7.122, 0.737, 6.854], [2.515, 6.272, 5.751], [0.587, 4.054, 7.374], [2.1, 0.541, 9.946], [6.268, 3.218, 13.431], [3.581, 5.561, 9.798], [2.121, 0.061, 5.45], [1.067, 1.28, 5.786], [8.712, 7.231, 12.026], [4.037, 5.784, 5.274], [10.129, 0.573, 5.451], [1.53, 8.505, 9.78], [3.575, 5.255, 8.203], [0.416, 9.106, 6.876], [8.049, 4.017, 11.794], [7.108, 8.424, 6.455], [8.841, 6.078, 13.116], [5.492, 5.781, 6.088], [1.964, 9.177, 6.325], [7.261, 9.244, 10.191], [5.564, 9.57, 12.22], [1.657, 3.068, 8.091], [7.347, 8.009, 8.014], [1.645, 3.914, 12.677], [7.877, 6.815, 10.65], [6.373, 9.893, 6.295], [0.62, 5.949, 15.868], [0.12, 4.312, 12.291], [0.001, 8.536, 10.226], [0.985, 2.749, 5.076], [1.237, 5.369, 5.203], [8.473, 1.695, 9.674], [6.233, 7.219, 5.822], [6.572, 4.59, 5.762], [0.334, 4.105, 5.774], [7.914, 8.496, 12.649], [0.783, 6.634, 19.115], [2.377, 8.157, 21.103], [0.614, 3.224, 22.918], [4.126, 7.043, 21.39], [5.872, 5.637, 20.904], [2.685, 1.561, 16.966], [4.18, 1.683, 19.191], [7.63, 0.417, 22.855], [5.853, 0.344, 18.718], [4.122, 3.228, 22.916], [0.621, 0.414, 22.861], [4.12, 1.792, 21.392], [10.285, 4.245, 18.116], [0.626, 7.04, 21.396], [9.325, 5.897, 18.743], [7.618, 3.226, 22.914], [7.547, 6.816, 19.307], [8.265, 5.651, 16.925], [2.708, 6.895, 17.134], [4.466, 4.331, 18.732], [9.369, 4.376, 22.491], [8.87, 2.485, 16.67], [4.426, 8.08, 17.713], [2.365, 0.38, 20.906], [9.249, 2.585, 18.63], [3.847, 3.538, 15.378], [7.451, 2.561, 15.287], [2.368, 4.375, 22.491], [2.286, 0.546, 18.657], [5.87, 2.908, 21.096], [0.748, 7.87, 16.943], [4.119, 5.667, 22.858], [0.616, 1.79, 21.389], [4.133, 8.475, 22.918], [7.485, 7.51, 16.714], [1.466, 9.44, 17.909], [5.871, 4.377, 22.485], [7.626, 8.476, 22.916], [5.877, 8.16, 21.095], [2.455, 5.182, 15.606], [2.424, 4.242, 17.343], [9.369, 5.636, 20.91], [2.572, 5.585, 18.812], [5.739, 6.548, 17.418], [9.379, 9.628, 22.487], [9.38, 8.158, 21.103], [4.025, 9.741, 18.704], [0.569, 1.68, 19.207], [6.334, 6.699, 14.937], [0.631, 8.473, 22.924], [8.124, 8.92, 15.447], [6.268, 5.224, 18.859], [4.286, 2.866, 17.28], [7.622, 1.792, 21.385], [5.879, 9.625, 22.486], [7.904, 4.142, 19.112], [2.705, 5.086, 12.253], [5.874, 0.383, 20.904], [7.617, 5.669, 22.863], [7.626, 7.043, 21.39], [4.123, 0.417, 22.86], [2.367, 2.904, 21.106], [9.375, 0.383, 20.9], [2.363, 5.632, 20.908], [1.474, 0.253, 14.078], [9.645, 0.115, 14.596], [4.031, 6.901, 19.329], [4.75, 8.409, 15.607], [0.62, 5.665, 22.868], [2.378, 9.626, 22.492], [9.393, 7.744, 17.618], [9.368, 2.91, 21.098], [8.384, 10.14, 14.979], [0.394, 10.018, 14.641], [3.776, 0.468, 14.363], [8.887, 3.806, 14.373], [2.795, 10.321, 13.713], [2.558, 1.973, 15.008], [5.519, 1.185, 16.896], [4.05, 6.218, 14.796], [5.404, 10.352, 15.348], [5.059, 7.146, 15.074], [7.549, 1.467, 19.19], [6.349, 9.077, 17.774], [9.711, 4.53, 16.132], [6.194, 3.663, 16.324], [0.638, 8.84, 15.222], [2.966, 9.439, 12.668], [5.424, 4.678, 14.721], [7.305, 0.548, 14.867]]}, "structure_after_r2SCAN": {"cell_angstrom": [10.5, 10.5, 28.0], "elements": "Si O Si O O O O O O Si O O Si O O O Si O O O Si O O O Si O O O O O Si O Si Si Si Si Si Si O O O O O Si Si O O O Si O O Si O Si Si O O Si O Si O O O O Si O O O O O Si O O O O Hf O O O O Hf O O Hf O Hf Hf O O O O O Hf O Hf O Hf O Hf Hf Hf O Hf O Hf O Hf O Hf O O Hf O O Hf O Hf O O O O O O Hf Hf Hf Hf O O O O Hf O O O O O O O O O Hf O O B B O O B Mg O O Mg B O O Mg O O O Mg O", "tags": "110101100111101110000000111110101111000111001001001010011001101110010001122221121222121211112112111212122211222112112211121112211222222211112212111111111111111111", "positions_angstrom": [[9.346, 4.401, 12.661], [10.611, 1.511, 11.394], [9.562, 9.841, 6.364], [10.322, 7.759, 11.475], [8.583, 8.67, 5.756], [1.803, 3.589, 14.144], [2.432, 2.487, 11.851], [3.155, 3.699, 7.919], [9.185, 4.072, 5.659], [4.153, 5.631, 11.334], [4.156, 9.216, 9.999], [10.066, 10.031, 10.079], [8.092, 7.882, 9.388], [2.905, 9.26, 7.652], [4.492, 7.185, 11.631], [6.361, 2.776, 10.351], [2.757, 9.559, 9.265], [1.441, 1.63, 7.354], [7.373, 2.01, 5.838], [2.531, 6.176, 7.369], [7.741, 3.559, 6.29], [5.068, 5.57, 7.648], [2.299, 7.861, 5.428], [6.284, 1.317, 8.11], [1.555, 1.743, 10.689], [1.301, 2.926, 9.624], [9.663, 7.833, 8.966], [5.52, 4.811, 11.653], [8.147, 0.458, 11.787], [8.574, 0.166, 7.381], [7.327, 9.563, 11.673], [7.752, 3.458, 7.946], [4.409, 8.794, 11.55], [7.227, 2.344, 9.04], [6.661, 3.622, 11.738], [9.32, 0.812, 10.711], [7.122, 0.737, 6.854], [2.515, 6.272, 5.751], [0.587, 4.054, 7.374], [2.289, 0.515, 9.904], [6.595, 3.125, 13.293], [3.613, 5.5, 9.803], [2.121, 0.061, 5.45], [1.067, 1.28, 5.786], [8.864, 7.18, 11.931], [4.037, 5.784, 5.274], [10.129, 0.573, 5.451], [1.673, 8.462, 9.76], [3.575, 5.255, 8.203], [0.416, 9.106, 6.876], [8.241, 4.002, 11.538], [7.108, 8.424, 6.455], [9.104, 5.984, 12.946], [5.492, 5.781, 6.088], [1.964, 9.177, 6.325], [7.464, 9.197, 10.109], [5.764, 9.548, 12.085], [1.657, 3.068, 8.091], [7.347, 8.009, 8.014], [1.837, 3.858, 12.55], [8.012, 6.746, 10.568], [6.373, 9.893, 6.295], [1.103, 5.896, 15.381], [0.357, 4.265, 12.054], [0.116, 8.518, 10.079], [0.985, 2.749, 5.076], [1.237, 5.369, 5.203], [8.62, 1.71, 9.58], [6.233, 7.219, 5.822], [6.572, 4.59, 5.762], [0.334, 4.105, 5.774], [8.05, 8.428, 12.557], [1.315, 6.494, 18.596], [2.933, 7.994, 20.566], [1.17, 3.06, 22.382], [4.682, 6.88, 20.853], [6.427, 5.473, 20.367], [3.191, 1.477, 16.516], [4.744, 1.598, 18.66], [8.186, 0.253, 22.318], [6.406, 0.264, 18.196], [4.678, 3.064, 22.38], [1.176, 0.251, 22.324], [4.675, 1.629, 20.855], [10.818, 4.066, 17.553], [1.182, 6.877, 20.86], [9.876, 5.715, 18.228], [8.173, 3.063, 22.377], [8.068, 6.637, 18.732], [8.769, 5.502, 16.434], [3.221, 6.795, 16.602], [4.93, 4.277, 18.339], [9.924, 4.213, 21.955], [9.286, 2.248, 16.252], [4.916, 8.002, 17.208], [2.92, 0.217, 20.37], [9.805, 2.431, 18.168], [4.312, 3.513, 14.904], [7.714, 2.375, 15.131], [2.923, 4.212, 21.955], [2.819, 0.404, 18.158], [6.425, 2.744, 20.56], [1.244, 7.75, 16.444], [4.674, 5.504, 22.321], [1.171, 1.626, 20.853], [4.688, 8.312, 22.381], [8.023, 7.414, 16.34], [2.05, 9.306, 17.373], [6.426, 4.214, 21.949], [8.181, 8.313, 22.379], [6.432, 7.997, 20.558], [2.958, 5.16, 15.134], [2.934, 4.165, 16.861], [9.924, 5.473, 20.374], [3.122, 5.505, 18.321], [6.218, 6.465, 16.92], [9.934, 9.465, 21.95], [9.935, 7.994, 20.566], [4.576, 9.695, 18.151], [1.124, 1.528, 18.695], [6.845, 6.653, 14.499], [1.186, 8.31, 22.387], [8.657, 8.85, 15.124], [6.832, 5.017, 18.222], [4.702, 2.847, 16.887], [8.177, 1.629, 20.849], [6.434, 9.462, 21.95], [8.485, 3.982, 18.637], [2.93, 5.067, 12.296], [6.429, 0.22, 20.367], [8.172, 5.505, 22.327], [8.181, 6.88, 20.854], [4.678, 0.253, 22.323], [2.923, 2.741, 20.57], [9.93, 0.22, 20.363], [2.918, 5.468, 20.371], [1.866, 0.282, 13.811], [10.048, 0.057, 14.164], [4.523, 6.863, 18.807], [5.242, 8.379, 15.109], [1.176, 5.502, 22.332], [2.933, 9.462, 21.955], [9.931, 7.603, 17.181], [9.924, 2.747, 20.561], [8.821, 10.054, 14.589], [0.788, 9.979, 14.258], [4.175, 0.464, 13.96], [9.157, 3.631, 14.062], [3.14, 10.294, 13.44], [2.975, 1.96, 14.626], [6.128, 1.219, 16.324], [4.568, 6.189, 14.343], [5.815, 10.292, 14.834], [5.577, 7.12, 14.598], [8.094, 1.32, 18.676], [6.866, 8.988, 17.318], [10.256, 4.358, 15.612], [6.607, 3.732, 16.226], [1.06, 8.77, 14.756], [3.198, 9.301, 12.496], [5.948, 4.708, 14.508], [7.715, 0.408, 14.444]]}, "run_times": ["melt and quench of 2 cells with the learned potential PET-MAD, 64 runs (162 atoms): 2,674 to 4,575 s each on 4 vCPUs (AMD EPYC, Intel Xeon).", "r²SCAN relaxation, 128 runs (162 atoms): 99 to 1,332 s each on 16 vCPUs (AMD EPYC, Intel Xeon).", "HSE06 single point, 4 runs (162 atoms): 365 to 832 s each on 16 vCPUs (AMD EPYC, Intel Xeon)."]}